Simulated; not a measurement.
{"formula": "Ca3Al2(SO4)(OH)2F8·2H2O", "space_group": "C2/c", "property": "band gap under pressure", "method": {"name": "r²SCAN, from cells of slightly less and more volume with the shape and atoms relaxed, at 0 K", "program": "dft", "known_error": "In our tests of r²SCAN on nine mostly stiff crystals without moments, the gap's dE/d ln V was on average 1.0 eV from the measured one and its dE/dP 7 meV per GPa, though a soft crystal's error per GPa can be many times that."}, "notes": ["The remaining notes are on the crystal's structure and ground state.", "The gap in r²SCAN is typically 20 to 30% too narrow, by our tests."], "structure": {"cell": {"a": 13.948, "b": 8.591, "c": 9.937, "beta": 93.98}, "sites": [["Ca", "4e", 0, 0.0288, 0.25], ["Ca", "8f", 0.2468, 0.218, 0.1928], ["Al", "8f", 0.2016, 0.1007, 0.5128], ["H", "8f", 0.0525, 0.3658, 0.1271], ["H", "8f", 0.0631, 0.2374, 0.0195], ["H", "8f", 0.13, 0.362, 0.5713], ["S", "4e", 0, 0.6574, 0.25], ["O", "8f", 0.0345, 0.4402, 0.6418], ["O", "8f", 0.0725, 0.2572, 0.1157], ["O", "8f", 0.0782, 0.2389, 0.8089], ["O", "8f", 0.1918, 0.3107, 0.5637], ["F", "8f", 0.0905, 0.0466, 0.576], ["F", "8f", 0.1402, 0.1198, 0.3468], ["F", "8f", 0.2343, 0.0989, 0.9758], ["F", "8f", 0.2359, 0.4413, 0.3206]], "relaxed_in": "r²SCAN", "starting_structure": "a measured one from the Crystallography Open Database"}, "values": {"gap_slope_with_pressure_meV_per_GPa": 107, "gap_slope_with_log_volume_eV": -6.94, "least_direct_gap_slope_with_log_volume_eV": -7.0, "hydrostatic_bulk_modulus_GPa": 65.0}, "ground_state": {"method": "r²SCAN", "program": "dft", "energy_above_hull_meV_per_atom": 0, "band_gap_eV": 6.61, "magnetic_order": "none"}, "notes_on_the_results": {"notes": ["With 2% less and more volume (steps of 0.02 in ln V), and the shape and atoms relaxed, the pressure changes by +1.36 and −1.24 GPa, which is a bulk modulus of 65.0 GPa. Each 1% of volume changes a by 0.40%, b by 0.23% and c by 0.36%, and the angles too.", "The r²SCAN gap changes by +140 meV when squeezed and by −138 meV when stretched, so dE/d ln V is −6.94 eV and dE/dP is 106.8 meV per GPa.", "The least direct gap changes by +141 meV when squeezed and by −139 meV when stretched, so its dE/d ln V is −7.00 eV and its dE/dP is 107.7 meV per GPa."]}, "run_times": {"this_property": ["r²SCAN relaxation in a fixed cell, 7 runs (56 atoms, 72 k-points): from 25 s (4 steps) to 82 s (7 steps) on 16 vCPUs, summing to 5.1 min.", "r²SCAN single point with band energies, 3 runs (56 atoms, 18 k-points, bands at 27 k-points): 13 to 21 s each on 16 vCPUs (AMD EPYC), summing to 55 s.", "Together these used 96 vCPU-minutes."]}}